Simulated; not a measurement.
{"step": "Al(acac)(CH3)2* → Al(CH3)2* + acac*", "abbreviations": {"acac": "acetylacetonate, C5H7O2"}, "face": "RuAl(100)", "about": "Part of a network of reactions for the thermal atomic layer deposition of RuAl on itself. The slab was cut from the crystal at rev-vdW-DF2's lattice (a = 2.993 Å), and is 8.8 Å thick, with its lowest 57% of atoms held and Al outermost. In rev-vdW-DF2 it had the lowest surface energy of 8 endings of 5 low-index faces that aren't polar, each in its smallest cell, at chemical potentials midway between those of the film's equilibria with its two neighbouring solids. In rev-vdW-DF2's tests of this slab with Cl, CO and an adatom, a finer k-mesh than the energies' moved an energy of adsorption by up to 0.02 eV (0.9%), a wider cell (where the site was the same) by 0.02 eV (0.9%), and more held layers by 0.02 eV (1.2%), where the percentages are of those energies' mean size.", "method": "Plane-wave PAW DFT in our DFT code. rev-vdW-DF2 made the structures and vibrations, from starts that learned potentials proposed, and r²SCAN+rVV10, optB88-vdW and RPBE are single points on those structures. optB88-vdW is close kin to rev-vdW-DF2, so their agreement shows little, and RPBE has no dispersion, so it binds large fragments too weakly. A star marks what is adsorbed. Each fragment is alone in its cell on a clean face, where a film that grows is crowded and rough. Energies are electronic, with no zero-point energy unless they say so. The slab is Al72Ru54, with its lowest 72 atoms held, in a cell of 1.61 nm² by 27.5 Å, with a dipole correction. Its k-mesh is 2×2 shifted for structures and 3×3 for energies, which are extrapolated from a Gaussian smearing of 0.2 eV. Each energy had a search for lower electronic states. rev-vdW-DF2's also tested for a magnet, and the other methods have spin only where it found one. Wavenumbers are with the slab held still, so by the reduced mass the stretch of a bond to one of its atoms is too low, by up to about half where that atom is much the lighter. Reactants and products are each at their lowest found, and apart, from runs that aren't among those timed here. Free molecules and solids were relaxed in rev-vdW-DF2 too, in cells and meshes of their own, and each method has one cutoff for them and the slab. Atoms count as bonded within 1.22 times the sum of their covalent radii plus 0.1 Å, and hollows of different stacking aren't told apart.", "search": "The learned potential PET-MAD began 32 scans, and refined the lowest, which it also tried at 24 other places. Another learned potential climbed from 32 copies of the lowest tops. DFT tried 2 of the lowest paths, and a lower one may exist. Moves between sites and conformers are taken to be faster than the step. One calculator jumped between all these structures, which is the likely cause of any warning on its trajectory's energy.", "known_errors": ["Against 15 barriers of small molecules on Ru, Rh, Ir and NiAl, derived from measurements (three are those of functionals that match molecular beams, one of them RPBE), the mean absolute error was 0.41 eV (46% of the mean size) in rev-vdW-DF2, 0.50 (55%) in r²SCAN+rVV10, 0.35 (39%) in optB88-vdW and 0.16 (18%) in RPBE. On average rev-vdW-DF2 put the 7 from the gas 0.56 eV (77%) too low, the 5 splittings on the surface 0.29 eV (31%) too low and the 3 recombinations 0.28 eV (22%) too high. In rev-vdW-DF2, 29 differences between them of over 0.2 eV (0.87 on average) were 58% off, and 86% had the right sign. So rev-vdW-DF2 missed our pass mark (0.2 eV and 25%, with differences under 50% off and 85% right in sign). RPBE met it. Trends between faces are barely tested. No measured case had a halogen, a precursor or a large ligand, or was on Mo or a silicide.", "In all 26 whole reactions that were checked against tabulated enthalpies (of metal halides, carbonyls and RuO₄), all four methods put the way from the gaseous precursor to the film too far uphill, by a mean 1.6 to 1.9 eV a molecule (47% to 57% of the mean size). Their spread doesn't show this error, and how it's shared among the steps is unknown.", "A random 162 steps were searched again on PET-MAD alone, about three times as hard and from another seed. In rev-vdW-DF2 its top was over 0.1 eV lower (about 14% of a typical barrier) in 24, and that much higher in 11. Only 10 of the lower ones were converged saddles that lead to the products, and those were at most 0.5 eV lower.", "As a test of the program alone, VASP made r²SCAN+rVV10 single points on the same structures for 1099 steps of smaller fragments without spin. Its barriers differed from our DFT code's by a mean 0.004 eV (0.6% of their mean size), and by at most 0.03."], "outcome": "The top is a saddle that was converged on DFT's forces, with a negative curvature along its mode. DFT relaxations from its two sides gave the structures before and after it. Those could stop at 0.05 eV/Å, so either may be a shelf and no true minimum. It's the highest point of a path of several stages, not all of which DFT followed.", "top_above_the_reactants_eV": {"rev-vdW-DF2": 2.09, "r²SCAN+rVV10": 2.16, "optB88-vdW": 2.15, "RPBE": 1.64, "range": "0.52 eV, 26% of their mean size (0.07 eV without RPBE)"}, "top_above_the_free_molecule_eV": {"rev-vdW-DF2": -0.56, "r²SCAN+rVV10": -0.5, "optB88-vdW": -0.68, "RPBE": 0.81, "range": "1.49 eV, 234% of their mean size (0.18 eV without RPBE)", "signs": "differ, but only by RPBE's"}, "reaction_energy_eV": {"rev-vdW-DF2": 1.66, "r²SCAN+rVV10": 1.85, "optB88-vdW": 1.72, "RPBE": 1.3, "range": "0.55 eV, 34% of their mean size (0.19 eV without RPBE)", "signs": "agree"}, "rates": {"about": "By transition-state theory, at kT/h over the highest in free energy of the top and the two sides, with no tunnelling, diffusion or count of equivalent paths. Where two fragments meet, a constant is per site, and is to be multiplied by both coverages. The adsorbate's atoms vibrate harmonically on a rigid slab, with imaginary modes and those under 50 cm⁻¹ raised to that, which understates the entropy of what is loosely bound.", "°C": [200, 300, 400], "forward": {"rev-vdW-DF2_zero_point_change_to_the_top_eV": -0.05, "rev-vdW-DF2_prefactor_over_the_top_at_300_°C_per_s": "3.4e+14", "log10_rate_constant_per_s": {"rev-vdW-DF2": [-7.3, -3.4, -0.7], "r²SCAN+rVV10": [-8.0, -4.0, -1.2], "optB88-vdW": [-7.9, -3.9, -1.1], "RPBE": [-2.5, 0.6, 2.7], "range": [5.5, 4.6, 3.9], "range_without_RPBE": [0.7, 0.6, 0.5]}}, "backward": {"rev-vdW-DF2_zero_point_change_to_the_top_eV": -0.01, "rev-vdW-DF2_prefactor_over_the_top_at_300_°C_per_s": "5.3e+13", "log10_rate_constant_per_s": {"rev-vdW-DF2": [9.1, 10.0, 10.6], "r²SCAN+rVV10": [10.4, 11.1, 11.5], "optB88-vdW": [9.2, 10.0, 10.6], "RPBE": [10.1, 10.8, 11.3], "range": [1.3, 1.1, 0.9], "range_without_RPBE": [1.3, 1.1, 0.9]}}, "from_the_gas": {"about": "Of an ideal gas that is trapped at every collision, and then either leaves or takes this step, on 15 sites a nm².", "collisions_per_site_and_s_at_10_Pa": [6500.0, 5900.0, 5400.0], "log10_chance_per_collision": {"rev-vdW-DF2": [-0.2, -0.8, -1.4], "r²SCAN+rVV10": [-0.6, -1.3, -1.8], "optB88-vdW": [0.0, -0.2, -0.6], "RPBE": [-14.3, -12.7, -11.6], "range": [14.3, 12.5, 11.0], "range_without_RPBE": [0.6, 1.1, 1.2]}}}, "in_rev-vdW-DF2": {"apart": {"Al(acac)(CH3)2*": "C to 1 Al (×2); O to 1 Al (×2)", "Al(CH3)2*": "Al to 4 Al and 1 Ru; C to 1 Al", "acac*": "O to 1 Al (×2); C to 1 Al (×2)"}, "along_the_path": {"before": {"eV_against_the_top_on_the_structures_mesh": -1.07, "parting_Al1–O23_Å": 1.86, "bonded": "Al to 4 Al and 1 Ru; C to 1 Al (×2); O to 1 Al (×2)"}, "top": {"eV_against_the_top_on_the_structures_mesh": 0.0, "parting_Al1–O23_Å": 3.31, "bonded": "Al to 4 Al and 1 Ru; C to 1 Al; O to 1 Al; O to 2 Al"}, "after": {"eV_against_the_top_on_the_structures_mesh": -0.4, "parting_Al1–O23_Å": 4.76, "bonded": "Al to 4 Al and 1 Ru; C to 1 Al; O to 1 Al (×2)"}}, "at_the_top": {"bonds_to_the_slab_Å": {"Al1–Ru(s)": [2.47], "Al1–Al(s)": [2.6, 2.76, 2.87, 2.98], "C2–Al(s)": [2.37], "O15–Al(s)": [1.83], "O23–Al(s)": [1.94, 2.37]}, "own_bonds_Å": {"Al1–C2": 2.09, "Al1–C6": 1.98, "C10–C14": 1.5, "C14–O15": 1.29, "C14–C16": 1.41, "C16–C18": 1.4, "C18–C19": 1.5, "C18–O23": 1.31}, "bader_charge_e": -0.89, "bader_charges_e": {"Al1": 1.97, "C2": -0.84, "C6": -0.7, "C10": 0.01, "C14": 0.73, "O15": -1.36, "C16": -0.04, "C18": 0.66, "C19": 0.02, "O23": -1.38}, "work_function_eV": {"clean": 3.39, "with_it": 3.05}, "d_band_centre_of_the_bonded_atoms_when_clean_eV": -1.23, "largest_move_of_a_slab_atom_Å": 0.48, "wavenumbers_cm-1": "94i 20 54 76 80 85 92 113 121 127 132 150 177 184 186 203 211 213 269 274 349 432 461 474 488 531 583 593 608 617 621 673 788 910 929 987 997 1001 1005 1172 1175 1202 1239 1330 1342 1343 1370 1374 1385 1392 1393 1408 1411 1424 1446 1502 2884 2893 2903 2914 2936 2952 2960 2976 2984 2991 3037 3039 3092", "structure_Å": "Al1 0.00 0.00 1.70; C2 0.05 1.91 2.55; H3 -0.86 1.84 3.17; H4 0.93 1.80 3.21; H5 0.08 2.97 2.23; C6 -0.09 -1.19 3.28; H7 0.10 -2.25 3.03; H8 0.64 -0.91 4.06; H9 -1.09 -1.13 3.73; C10 3.22 -5.20 3.79; H11 3.78 -5.88 3.12; H12 3.79 -5.06 4.71; H13 2.27 -5.70 4.01; C14 2.97 -3.91 3.06; O15 2.28 -4.01 1.96; C16 3.42 -2.69 3.59; H17 3.83 -2.73 4.59; C18 3.35 -1.42 3.00; C19 3.67 -0.18 3.77; H20 4.55 0.32 3.31; H21 2.84 0.54 3.69; H22 3.87 -0.37 4.83; O23 3.06 -1.25 1.73; Ru(s) 0.12 -0.18 -0.76; Al(s) 0.10 2.11 0.18; Al(s) 2.41 -0.30 0.17; Al(s) -2.19 -0.20 0.03; Al(s) 0.12 -2.44 0.00; Al(s) 2.23 -4.38 0.17; Al(s) 4.29 -2.28 -0.01"}}, "notes": ["Whatever has over nine atoms other than H is in a wider cell than the rest. Each energy is taken against its own cell's clean slab.", "No barrier was sought between the gas and its adsorbed state."], "run_times": ["a search for a fragment's poses with the learned potential PET-MAD (149 atoms): 1,213 s on 16 vCPUs (AMD EPYC).", "a search for a step's saddles with the learned potential PET-MAD (149 atoms): 3,350 s on 16 vCPUs (AMD EPYC).", "rev-vdW-DF2 search for a saddle and its ends in our DFT code, with the learned potential PET-MAD choosing the steps, 2 runs (149 atoms): 1,744 to 2,212 s each on 16 vCPUs (AMD EPYC).", "rev-vdW-DF2 relaxation of a slab in our DFT code (126 atoms): 84 s on 16 vCPUs (AMD EPYC).", "rev-vdW-DF2 single point on a slab in our DFT code, with a search for lower electronic states, 3 runs (126 to 149 atoms): 52 to 533 s each on 16 vCPUs (AMD EPYC).", "r²SCAN+rVV10 single point on a slab in our DFT code, with a search for lower electronic states, 2 runs (126 to 149 atoms): 255 to 325 s each on 16 vCPUs (AMD EPYC).", "optB88-vdW single point on a slab in our DFT code, with a search for lower electronic states, 2 runs (126 to 149 atoms): 91 to 122 s each on 16 vCPUs (AMD EPYC).", "RPBE single point on a slab in our DFT code, with a search for lower electronic states, 2 runs (126 to 149 atoms): 63 to 248 s each on 16 vCPUs (AMD EPYC, Intel Xeon).", "searches for saddles and their ends with a learned potential, and not DFT (149 atoms): 28 s on one shared H100.", "rev-vdW-DF2 force constants of an adsorbate by finite differences in our DFT code, 4 runs (149 atoms): 804 to 1,609 s each on 16 vCPUs (AMD EPYC)."]}